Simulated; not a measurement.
{"formula": "AgInTeSe", "space_group": "I2_12_12_1", "property": "vacancy", "of": {"defect": "Se vacancy", "charge": 0}, "method": {"name": "r²SCAN+rVV10 supercell, relaxed in a fixed cell", "program": "dft", "known_error": "In 25 pure metals the vacancy's energy was 0.3 eV from the measured one on average and up to 1.1 eV off, and five vacancies other than O's in compounds with a gap were 0.2 to 1.1 eV too low; no alloy or metallic compound was checked, and of magnetic compounds only two oxides, whose O vacancies were 0.3 and 0.9 eV too high."}, "notes": ["It is in a supercell of 64 atoms that repeats every 12.7 Å.", "In the compound the chemical potential of Se is at most its element's, and wherever it is lower, the vacancy costs less by as much.", "Only the neutral defect was calculated, though in a crystal with a gap a charged one may cost less.", "The values leave out spin–orbit coupling.", "The remaining notes are on the crystal's structure and ground state.", "r²SCAN+rVV10 puts Cu's and Ag's filled d levels too high, so such a compound's gap is typically 0.6 to 1.1 eV too narrow, and can close.", "With spin–orbit coupling a gap in r²SCAN+rVV10 is usually too narrow, so it needn't be nearer the real one than the gap without."], "values": {"formation_energy_with_its_atom_put_in_its_element_eV": 2.17, "the_same_with_no_atom_moved_eV": 3.32, "element_as": "trigonal Se (space group P3_121)", "change_of_net_moment_muB": 0.0}, "structure": {"cell": {"a": 6.239, "b": 6.37, "c": 12.242}, "sites": [["Ag", "4c", 0, 0.25, 0.1101], ["In", "4c", 0, 0.25, 0.6203], ["Te", "4a", 0.7618, 0, 0.25], ["Se", "4b", 0.25, 0.9871, 0]], "relaxed_in": "r²SCAN+rVV10", "starting_structure": "a calculated one from the Materials Project"}, "ground_state": {"method": "r²SCAN+rVV10", "program": "dft", "energy_above_hull_meV_per_atom": 11, "magnetic_order": "none"}, "notes_on_the_results": {"notes": ["Relaxing moves the nearest atoms: 2 In by 0.45 Å inwards; 2 Ag by 1.06 Å inwards. The distances that shorten by 0.4 Å or more, to under 3.6 Å, are 1 Ag–Ag from 4.12 to 2.75 Å, 2 Ag–In from 4.25 to 3.00 Å and 2 Ag–In from 4.46 to 3.04 Å.", "The crystal's gap in r²SCAN+rVV10 is 0.46 eV, and the vacancy leaves no level deep in it, and no free electrons or holes. Its filled levels lie in the valence band or near it, so any electrons that it frees lie that low, which doesn't rule out a deep donor.", "A learned potential (PET-OMat) gave DFT its first guess. It also pushed the atoms around this vacancy to look for other minima, and the lowest that it reached in that way led DFT to the form that counts. Such a search can miss a still lower one. Also relaxed: the same site from its first guess, 0.09 eV higher (its largest move is Ag's 0.74 Å and its shortest new contact is In–In at 3.00 Å)."]}, "run_times": {"this_property": ["The learned potential PET-OMat, relaxations of a supercell with a vacancy (63 atoms, 1 defect position): 29 s on 16 vCPUs (Intel Xeon).", "r²SCAN+rVV10 relaxation in a fixed cell (63 atoms, 9 k-points, 6 steps): 67 s on 16 vCPUs (AMD EPYC).", "r²SCAN+rVV10 relaxation in a fixed cell, 3 runs (9 k-points): from 6 s (64 atoms, 5 steps) to 7 s (63 atoms, 9 steps) on one H100 GPU, summing to 19 s.", "r²SCAN+rVV10 single point, 9 runs: from 18 s (8 atoms, 72 k-points) to 9.1 min (63 atoms, 9 k-points, spin-polarised) on 4 vCPUs, summing to 38 min.", "r²SCAN+rVV10 single point, 2 runs (63 atoms): 57 s (9 k-points) and 2.4 min (3×3×3 k-mesh) on 16 vCPUs (AMD EPYC).", "r²SCAN+rVV10 single point (64 atoms, 3×3×3 k-mesh): 6 s on one H100 GPU.", "Together these used 3.9 vCPU-hours and 26 s of an H100.", "Its runs, timed or not, include those on the perfect crystal, but not any shared ones behind its element's energy."]}}